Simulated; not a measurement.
{"formula": "La6Bi5Se", "space_group": "C2/m", "property": "Bader charges", "method": {"name": "r²SCAN+rVV10, with Bader's analysis of the density", "program": "our DFT code", "known_error": "In our tests on over 100 crystals, our DFT code's and VASP's mean charges of an element differed by 0.01 e in the median, and by about 0.3 e at most, in perchlorates, where our DFT code's match a calculation with all the electrons."}, "notes": ["A Bader charge is not an oxidation state: in a salt it's usually smaller, and in an alloy it also counts how the atoms share the space.", "Our own script averages the atoms' charges, and gives any maximum of the density on a bond between two like atoms of a non-metal or metalloid to those atoms.", "Electrons between the atoms, as in an electride, count as an atom's unless the density has a maximum there.", "The values leave out spin–orbit coupling."], "structure": {"cell": {"a": 8.015, "b": 13.862, "c": 8.012, "beta": 109.46}, "sites": [["La", "4i", 0.2562, 0, 0.7485], ["La", "8j", 0.245, 0.3368, 0.7457], ["Bi", "2a", 0, 0, 0], ["Bi", "4g", 0, 0.3305, 0], ["Bi", "4h", 0, 0.1662, 0.5], ["Se", "2d", 0, 0.5, 0.5]], "relaxed_in": "r²SCAN+rVV10", "starting_structure": "a calculated one from the Alexandria database"}, "values": {"mean_charges_e": {"La": 1.56, "Bi": -1.58, "Se": -1.43}, "mean_basin_volumes_Å3": {"La": 25.0, "Bi": 46.4, "Se": 37.5}}, "ground_state": {"method": "r²SCAN+rVV10", "program": "our DFT code", "energy_above_hull_meV_per_atom": 5, "magnetic_order": "none"}, "run_times": {"this_property": ["Our DFT code, r²SCAN+rVV10 single point with Bader charges (12 atoms, 6×6×6 k-mesh): 29 s on 16 vCPUs (AMD EPYC)."]}}